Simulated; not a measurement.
{"material": "amorphous SiO₂/largely crystalline HfO₂ with an oxide layer of 50% Be and 50% Tm", "family": "dipole layers between amorphous silica and largely crystalline hafnia", "design": {"dopant": "Be", "codopant": "Tm", "share": 50}, "added_cations_1e14_per_cm2": {"Be": 3.63, "Tm": 3.63}, "method": "Learned potentials made this structure. NEP89 quenched the two films, and PET-MAD relaxed them, and then, with every mass set to 25 u, melted the middle of the stack at 5000 K, held it at 3200 K for 4.5 ps, cooled it to 1400 K in 9 ps and then to 100 K, and relaxed it. r²SCAN in our DFT code at 500 eV (PAW, Γ point, dipole correction) then relaxed it for up to 12 steps, towards 0.12 eV/Å. Atoms tagged 0 stayed where the potentials put them, and those tagged 2 moved as one body. The undoped stacks' and crystalline oxides' values were calculated beforehand in our DFT code, with the same PAW files. A threshold shift is the vacuum step of a blank, which is the same stack with a layer of HfO₂, less this stack's. The learned potential is poor for open 4f shells, so it melted Lu in place of Tm, and only the DFT relaxation tells the two apart. There Tm is trivalent, with its 4f electrons held in the core, so their levels are left out of the gap.", "check_against_measurements": "This method missed its check: for six elements, differences between mean shifts were 0.32 V off, where 0.25 was allowed and predicting no change gives 0.44. That supports a large change's direction, and not its size. The other quantities are unchecked. No measured shift was compared for Be. No measured shift was compared for Tm.", "limits": "There is no silicon channel, gate metal or fixed charge, and the layer was put at the interface by hand. The potentials have no explicit long-range electrostatics. PET-MAD's energies favour large dipoles more than r²SCAN's do, so it probably exaggerates differences between layers. The slab's free faces can set its gap. The melt's height is fixed by an assumed volume for each oxide, which the added thickness mostly repeats.", "note": "This is one small glass. Its step scatters from glass to glass by 0.6 to 1.2 V, depending on the layer, so only the mean of many is a prediction. A state's shares are as our DFT code divides it among the atoms, and another division would give other shares.", "caution": "Some of these results are doubtful; see the notes after them.", "zero_of_the_shifts": "The blank only adds HfO₂ to HfO₂, which should shift nothing, yet its vacuum step lies 0.26 ± 0.05 V from that of the stack with no layer, for an unknown cause. So the zero of these shifts is unsure by about that much, and those from the blank were mostly more negative than the measured ones. This layer's mean shift is negative from the blank and positive from the stack with no layer, so the calculation doesn't show which way it moves a threshold.", "threshold_shift_of_all_cells_V": {"mean": -0.06, "standard_error": 0.083, "cells": 127, "mean_from_the_stack_with_no_layer": 0.203}, "r2SCAN": {"vacuum_step_hafnia_less_silica_eV": -1.927, "slab_gap_eV": 4.167, "highest_filled_state_shares": {"O": 0.93, "Si": 0.03, "Hf": 0.01, "Be": 0.03, "Tm": 0.0}, "lowest_empty_state_shares": {"O": 0.39, "Si": 0.0, "Hf": 0.6, "Be": 0.0, "Tm": 0.0}, "threshold_shift_V": 0.237, "largest_force_left_eV_per_angstrom": 0.082, "dopants": {"Be": {"effective_coordination_number": 2.96, "oxygen_bond_angstrom": 1.542, "share_of_its_oxygens_on_Si": 0.73, "share_of_its_oxygens_on_Hf": 0.27}, "Tm": {"effective_coordination_number": 4.65, "oxygen_bond_angstrom": 2.161, "share_of_its_oxygens_on_Si": 0.59, "share_of_its_oxygens_on_Hf": 0.41}}, "Si_O_Si_bridges": 40, "oxygens_on_one_Si": 16, "O_O_bonds": 0}, "structure_from_the_learned_potentials": {"cell_angstrom": [10.5, 10.5, 28.0], "elements": "O O O O O O O O O Si O O Si Si O Si Si Si O O O O O O O Si O O O O O Si O O O O O O O O O O Si Si Si O Si O O O Si O O O Si Si O O Si Si Si O Si O Si Si O O Si O Si Si O Hf O O O O O O O Hf Hf O O O Hf Hf O Hf O O O Hf Hf O Hf O O O Hf O O O O O O Hf O O O O Hf O O Hf O Hf Hf O O O O Hf O Hf O O O O O Hf O Hf Hf O Hf Hf O Hf O Hf O O Be O O Tm O O O Tm O Be O Be Tm O O Tm Be O", "tags": "100100010010101110101101110110001101111000110010000000101110111110110000222121121221112121122211111112121211212221111122122112111222221221222122111111111111111111", "positions_angstrom": [[2.024, 2.486, 9.882], [7.977, 2.748, 6.651], [0.426, 9.484, 7.233], [9.025, 0.729, 14.218], [2.584, 2.646, 5.524], [4.185, 0.449, 5.985], [9.515, 9.741, 5.047], [1.798, 5.675, 9.728], [2.039, 4.202, 7.55], [7.746, 1.691, 7.847], [0.274, 9.459, 15.326], [6.371, 1.012, 7.39], [3.151, 1.878, 8.874], [0.568, 9.525, 5.607], [5.464, 3.391, 13.362], [5.087, 4.393, 9.077], [1.457, 5.818, 11.295], [9.56, 9.828, 8.021], [6.286, 10.165, 10.039], [1.297, 8.131, 5.11], [8.409, 6.053, 10.022], [3.932, 0.63, 9.517], [8.597, 4.931, 5.41], [4.18, 8.516, 13.559], [7.482, 2.052, 9.406], [1.911, 2.834, 11.457], [0.085, 3.268, 6.022], [8.851, 5.982, 12.754], [5.146, 4.27, 10.724], [8.351, 9.051, 7.266], [9.152, 0.88, 7.851], [5.559, 10.349, 6.643], [3.431, 2.716, 11.988], [0.153, 6.766, 11.201], [2.138, 6.81, 7.285], [0.229, 9.748, 11.698], [9.586, 9.348, 9.512], [5.973, 1.836, 11.476], [1.208, 4.273, 11.799], [9.245, 4.48, 7.994], [2.243, 1.184, 7.676], [7.773, 6.522, 7.361], [9.056, 6.752, 11.354], [4.28, 9.812, 14.593], [9.147, 3.828, 6.485], [1.614, 5.299, 5.227], [5.005, 3.09, 11.835], [8.038, 7.598, 5.024], [1.598, 0.23, 5.274], [6.657, 4.666, 8.62], [1.607, 3.85, 6.032], [4.051, 5.562, 8.543], [10.165, 6.702, 6.39], [6.602, 9.758, 5.503], [7.006, 1.001, 10.569], [1.216, 6.734, 5.95], [0.873, 1.842, 12.221], [4.629, 0.735, 14.022], [4.828, 9.755, 9.418], [2.69, 1.112, 6.107], [9.106, 5.586, 14.323], [2.494, 6.579, 12.23], [9.273, 9.614, 11.071], [4.028, 8.692, 10.275], [9.22, 10.125, 15.345], [8.066, 5.465, 8.541], [4.351, 2.988, 8.576], [8.354, 0.449, 11.31], [8.619, 6.443, 5.988], [5.19, 9.317, 7.875], [2.451, 5.576, 8.298], [8.099, 9.102, 5.654], [5.528, 3.971, 21.159], [4.058, 7.472, 22.546], [2.762, 2.225, 22.921], [1.582, 5.798, 19.278], [5.204, 9.221, 22.972], [6.924, 5.726, 19.321], [9.628, 3.943, 17.139], [8.057, 3.973, 20.969], [8.64, 4.004, 14.244], [6.644, 5.721, 21.449], [1.393, 2.224, 21.446], [4.494, 3.685, 17.882], [9.433, 5.717, 18.889], [0.009, 5.75, 15.109], [1.395, 9.223, 21.444], [0.218, 5.701, 17.188], [10.456, 2.221, 22.973], [2.844, 0.34, 18.868], [6.927, 7.48, 17.338], [2.763, 9.226, 22.919], [2.761, 5.728, 22.92], [4.058, 0.471, 22.549], [8.347, 3.96, 18.764], [6.953, 4.143, 17.244], [2.84, 4.154, 18.89], [9.433, 0.245, 16.914], [1.953, 2.268, 19.223], [1.647, 4.12, 17.278], [5.598, 9.281, 17.686], [2.808, 7.473, 20.961], [1.603, 9.108, 19.252], [5.202, 5.721, 22.971], [1.415, 0.429, 17.5], [8.012, 5.724, 22.925], [6.922, 2.276, 19.251], [5.815, 2.194, 17.473], [0.278, 3.974, 21.159], [6.928, 9.183, 19.327], [0.279, 7.474, 21.158], [10.456, 9.223, 22.972], [9.308, 7.473, 22.551], [9.524, 7.489, 17.104], [9.47, 9.21, 18.979], [5.545, 5.69, 17.74], [6.061, 2.387, 15.536], [0.38, 9.122, 17.463], [4.056, 3.971, 22.549], [8.058, 0.473, 20.967], [2.9, 9.504, 15.502], [8.014, 2.225, 22.926], [8.059, 7.472, 20.967], [0.496, 2.348, 17.324], [4.392, 7.464, 17.417], [6.645, 2.223, 21.451], [4.38, 0.788, 17.688], [6.883, 0.397, 17.418], [5.014, 5.635, 15.725], [2.807, 0.474, 20.963], [5.53, 0.473, 21.159], [9.31, 0.472, 22.55], [0.279, 0.473, 21.155], [1.393, 5.725, 21.445], [2.936, 7.453, 18.863], [5.204, 2.222, 22.976], [6.646, 9.223, 21.449], [8.33, 0.427, 18.796], [5.532, 7.472, 21.158], [9.308, 3.972, 22.553], [8.013, 9.226, 22.924], [8.301, 7.45, 18.861], [2.805, 3.973, 20.965], [10.455, 5.723, 22.974], [1.638, 9.842, 14.695], [2.043, 10.172, 13.265], [8.512, 8.262, 11.549], [10.01, 2.456, 13.85], [4.116, 5.777, 19.179], [8.159, 8.956, 15.352], [1.706, 7.389, 17.132], [3.744, 7.333, 15.422], [7.892, 6.249, 15.182], [5.343, 2.019, 14.252], [4.111, 9.208, 19.097], [0.994, 0.303, 12.407], [2.839, 8.602, 11.942], [0.686, 2.201, 15.431], [5.294, 9.118, 15.678], [6.59, 4.39, 14.977], [8.021, 7.595, 16.029], [9.478, 2.127, 18.847]]}, "structure_after_r2SCAN": {"cell_angstrom": [10.5, 10.5, 28.0], "elements": "O O O O O O O O O Si O O Si Si O Si Si Si O O O O O O O Si O O O O O Si O O O O O O O O O O Si Si Si O Si O O O Si O O O Si Si O O Si Si Si O Si O Si Si O O Si O Si Si O Hf O O O O O O O Hf Hf O O O Hf Hf O Hf O O O Hf Hf O Hf O O O Hf O O O O O O Hf O O O O Hf O O Hf O Hf Hf O O O O Hf O Hf O O O O O Hf O Hf Hf O Hf Hf O Hf O Hf O O Be O O Tm O O O Tm O Be O Be Tm O O Tm Be O", "tags": "100100010010101110101101110110001101111000110010000000101110111110110000222121121221112121122211111112121211212221111122122112111222221221222122111111111111111111", "positions_angstrom": [[2.064, 2.475, 9.901], [7.977, 2.748, 6.651], [0.426, 9.484, 7.233], [9.18, 0.778, 14.286], [2.584, 2.646, 5.524], [4.185, 0.449, 5.985], [9.515, 9.741, 5.047], [1.771, 5.651, 9.72], [2.039, 4.202, 7.55], [7.746, 1.691, 7.847], [0.412, 9.513, 15.414], [6.371, 1.012, 7.39], [3.171, 1.864, 8.872], [0.568, 9.525, 5.607], [5.514, 3.408, 13.38], [5.088, 4.39, 9.073], [1.476, 5.788, 11.295], [9.56, 9.828, 8.021], [6.334, 10.195, 10.007], [1.297, 8.131, 5.11], [8.425, 6.03, 10.037], [3.945, 0.612, 9.516], [8.597, 4.931, 5.41], [4.276, 8.483, 13.697], [7.501, 2.079, 9.403], [1.963, 2.807, 11.477], [0.085, 3.268, 6.022], [8.842, 6.014, 12.81], [5.146, 4.263, 10.723], [8.351, 9.051, 7.266], [9.152, 0.88, 7.851], [5.559, 10.349, 6.643], [3.478, 2.699, 12.024], [0.162, 6.722, 11.261], [2.138, 6.81, 7.285], [0.216, 9.739, 11.746], [9.614, 9.359, 9.518], [6.016, 1.845, 11.489], [1.243, 4.24, 11.82], [9.245, 4.48, 7.994], [2.243, 1.184, 7.676], [7.773, 6.522, 7.361], [9.06, 6.74, 11.374], [4.425, 9.826, 14.675], [9.147, 3.828, 6.485], [1.614, 5.299, 5.227], [5.046, 3.092, 11.851], [8.038, 7.598, 5.024], [1.598, 0.23, 5.274], [6.657, 4.666, 8.62], [1.607, 3.85, 6.032], [4.051, 5.562, 8.543], [10.165, 6.702, 6.39], [6.602, 9.758, 5.503], [7.044, 1.021, 10.565], [1.216, 6.734, 5.95], [0.963, 1.792, 12.255], [4.752, 0.724, 14.03], [4.874, 9.761, 9.42], [2.69, 1.112, 6.107], [9.145, 5.634, 14.375], [2.559, 6.531, 12.191], [9.284, 9.613, 11.077], [4.156, 8.672, 10.32], [9.347, 10.158, 15.402], [8.066, 5.465, 8.541], [4.359, 2.981, 8.569], [8.378, 0.46, 11.315], [8.619, 6.443, 5.988], [5.19, 9.317, 7.875], [2.451, 5.576, 8.298], [8.099, 9.102, 5.654], [5.67, 4.047, 21.249], [4.2, 7.547, 22.636], [2.904, 2.3, 23.011], [1.711, 5.88, 19.377], [5.346, 9.297, 23.062], [7.055, 5.793, 19.406], [9.754, 4.008, 17.213], [8.199, 4.048, 21.059], [8.698, 4.047, 14.329], [6.786, 5.797, 21.54], [1.535, 2.3, 21.536], [4.631, 3.766, 18.026], [9.555, 5.779, 18.95], [0.055, 5.814, 15.158], [1.537, 9.299, 21.534], [0.314, 5.767, 17.236], [10.598, 2.297, 23.063], [2.951, 0.419, 18.953], [7.071, 7.561, 17.42], [2.905, 9.302, 23.009], [2.903, 5.803, 23.01], [4.2, 0.547, 22.639], [8.471, 4.017, 18.836], [7.076, 4.188, 17.305], [2.956, 4.236, 18.982], [9.527, 0.251, 16.986], [2.078, 2.352, 19.312], [1.782, 4.212, 17.348], [5.724, 9.361, 17.78], [2.95, 7.549, 21.052], [1.723, 9.168, 19.328], [5.344, 5.796, 23.062], [1.522, 0.508, 17.589], [8.154, 5.8, 23.015], [7.06, 2.355, 19.344], [5.928, 2.268, 17.556], [0.42, 4.05, 21.25], [7.055, 9.25, 19.415], [0.421, 7.549, 21.249], [10.598, 9.299, 23.062], [9.45, 7.548, 22.642], [9.668, 7.564, 17.197], [9.603, 9.287, 19.08], [5.665, 5.739, 17.851], [6.025, 2.452, 15.608], [0.503, 9.196, 17.543], [4.198, 4.046, 22.64], [8.2, 0.549, 21.057], [3.029, 9.602, 15.579], [8.156, 2.3, 23.016], [8.201, 7.548, 21.057], [0.643, 2.44, 17.382], [4.542, 7.529, 17.537], [6.787, 2.299, 21.542], [4.494, 0.888, 17.817], [7.002, 0.482, 17.507], [5.089, 5.681, 15.849], [2.949, 0.549, 21.053], [5.672, 0.549, 21.249], [9.452, 0.547, 22.64], [0.421, 0.549, 21.245], [1.535, 5.8, 21.536], [3.065, 7.525, 18.954], [5.346, 2.298, 23.066], [6.788, 9.298, 21.539], [8.459, 0.499, 18.874], [5.674, 7.548, 21.248], [9.45, 4.048, 22.643], [8.155, 9.301, 23.014], [8.44, 7.528, 18.941], [2.947, 4.049, 21.055], [10.597, 5.799, 23.064], [1.767, 9.892, 14.758], [2.093, 10.109, 13.293], [8.513, 8.254, 11.529], [10.128, 2.526, 13.874], [4.24, 5.852, 19.288], [8.296, 8.984, 15.382], [1.872, 7.434, 17.174], [3.784, 7.365, 15.583], [7.952, 6.292, 15.266], [5.379, 2.05, 14.291], [4.224, 9.288, 19.177], [1.035, 0.249, 12.446], [2.981, 8.556, 12.008], [0.8, 2.28, 15.493], [5.433, 9.198, 15.791], [6.623, 4.428, 15.024], [8.087, 7.654, 16.079], [9.612, 2.189, 18.903]]}, "notes_on_the_results": {"known_limit": "Where our DFT code holds a lanthanide's 4f shell in the core, it uses pslibrary's PAW files with an added f projector. That projector was set by agreement with VASP, so a repeat in VASP isn't wholly independent. "}, "run_times": ["melt and quench of 2 cells with the learned potential PET-MAD, 64 runs (162 atoms): 2,083 to 5,245 s each on 4 vCPUs (AMD EPYC, Intel Xeon).", "r²SCAN relaxation in our DFT code, 128 runs (162 atoms): 116 to 1,040 s each on 16 vCPUs (AMD EPYC, Intel Xeon).", "HSE06 single point in our DFT code, 4 runs (162 atoms): 441 to 1,067 s each on 16 vCPUs (AMD EPYC, Intel Xeon)."]}